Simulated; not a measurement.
{"formula": "Ca3MgSe4", "space_group": "P4/mmm", "property": "relaxed structure and formation energy", "method": {"name": "r²SCAN+rVV10", "program": "dft", "known_error": "On compounds with a large volume per atom in our tests, it missed measured formation enthalpies by 0.06 eV per atom and volumes by 1.7% on average. Its competing phases and elements may have used any of our builds. Put on one zero, their energies agreed within 0.13 meV per atom in nine of ten, but about one magnetic run in fifty ended in another state."}, "notes": ["A learned potential took the relaxation's first steps, and DFT finished it. No distortion of lower symmetry was looked for, except any that an order of spins or orbitals brings, so the crystal may be unstable against one.", "The hull is built from a list of measured and predicted phases of these elements, in the same method. Most of those were relaxed by a learned potential and then loosely by DFT, which in a few left the potential's cell as it was.", "A label such as Ca1 counts that element's sites, in the structure's order.", "The formation energy is relative to fcc Ca, hcp Mg and trigonal Se.", "Our list of phases has no other structure of this formula, so none was compared.", "The gap in r²SCAN+rVV10 is typically 20 to 30% too narrow, by our tests."], "values": {"formation_energy_eV_per_atom": -2.087, "energy_above_hull_meV_per_atom": 34, "cohesive_energy_eV_per_atom": 4.49, "band_gap_eV": 2.44, "gap_is_direct": true, "least_direct_gap_eV": 2.44, "density_g_per_cm3": 3.9, "volume_Å3_per_atom": 24.53, "magnetic_order": "none", "dimensions_of_bonding": 3, "is_polar": false, "nearest_neighbours_Å": {"Mg–Se": 2.78, "Ca–Se": 2.84}, "neighbours": {"Ca1": "6 Se (4 at 2.91 and 2 at 3.00 Å) [CaSe₆ octahedron]", "Ca2": "6 Se (1 at 2.84, 4 at 2.91 and 1 at 2.95 Å) [CaSe₆ octahedron]", "Mg": "6 Se (2 at 2.78 and 4 at 2.91 Å) [MgSe₆ octahedron]", "Se1": "6 Ca (4 at 2.91 and 2 at 2.95 Å)", "Se2": "2 Ca at 2.84 Å and 4 Mg at 2.91 Å", "Se3": "1 Mg at 2.78 Å and 5 Ca (4 at 2.91 and 1 at 3.00 Å)"}, "lowest_mixture_of_other_formulas": [{"formula": "CaSe", "space_group": "Fm-3m", "share_of_atoms": 0.75, "formation_energy_eV_per_atom": -2.337, "structure_is_from": "the Materials Project"}, {"formula": "MgSe", "space_group": "Fm-3m", "share_of_atoms": 0.25, "formation_energy_eV_per_atom": -1.473, "structure_is_from": "the Materials Project"}], "energy_above_that_mixture_meV_per_atom": 34}, "structure": {"cell": {"a": 4.118, "c": 11.569}, "sites": [["Ca", "1a", 0, 0, 0], ["Ca", "2h", 0.5, 0.5, 0.2546], ["Mg", "1b", 0, 0, 0.5], ["Se", "1c", 0.5, 0.5, 0], ["Se", "1d", 0.5, 0.5, 0.5], ["Se", "2g", 0, 0, 0.2596]], "relaxed_in": "r²SCAN+rVV10", "before_relaxation": {"source": "a calculated one, made by putting other elements into a structure from the Materials Project or the Crystallography Open Database and relaxing it with the learned potential PET-OMat", "space_group": "P4/mmm", "cell": {"a": 4.159, "c": 11.689}, "sites": [["Ca", "1a", 0, 0, 0], ["Ca", "2h", 0.5, 0.5, 0.2552], ["Mg", "1b", 0, 0, 0.5], ["Se", "1c", 0.5, 0.5, 0], ["Se", "1d", 0.5, 0.5, 0.5], ["Se", "2g", 0, 0, 0.2601]]}}, "notes_on_the_results": {"notes": ["Through its 6 Se, Ca1 shares edges with 12 Ca, and corners with 4 Ca (Ca–Se–Ca 180°) and 2 Mg. Through its 6 Se, Ca2 shares edges with 8 Ca and 4 Mg, and corners with 6 Ca (Ca–Se–Ca 178 to 180°). Through its 6 Se, Mg shares edges with 8 Ca and 4 Mg, and corners with 2 Ca and 4 Mg (Mg–Se–Mg 180°).", "No moments survive from a start with parallel spins.", "The band gap is direct, at Γ."]}, "run_times": {"relaxation_and_ground_state": ["r²SCAN+rVV10 single point, 2 runs (8 atoms): 5 s (50 k-points, spin-polarised) and 14 s (196 k-points) on 4 vCPUs.", "r²SCAN+rVV10 relaxation (8 atoms, 50 k-points, 5 steps): 8 s on 4 vCPUs (AMD EPYC 9R45).", "r²SCAN+rVV10 single point with band energies, 3 runs (8 atoms, 50 k-points): from 5 s (bands at 7 k-points) to 6 s (bands at 40 k-points) on 4 vCPUs (AMD EPYC), summing to 16 s.", "Together these used 2.9 vCPU-minutes."]}}